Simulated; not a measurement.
{"formula": "CrRu2", "space_group": "Cm", "property": "Mössbauer parameters", "of": {"nucleus": "99Ru"}, "method": {"name": "r²SCAN", "program": "dft", "known_error": "In our tests its isomer shifts missed 11 measured ones by 0.06 mm/s on average, of a range of 1.9."}, "notes": ["The parameters are for atoms at rest. Velocities are for the γ ray of 89.4 keV. The coupling is eQVzz, for the excited level's tabulated quadrupole moment Q of +231 mb (Stone, IAEA, INDC(NDS)-0833, 2021). A site's number counts its element's sites in the structure's order.", "The hyperfine field rests on the calculated magnetic order, leaves out its orbital and dipolar parts, which can be as large, and isn't given as a value. In our tests on two oxides, with parallel spins, it was 0.9 and 2.9 times the measured one.", "The isomer shift is against Ru metal, from the density at the nucleus by a straight line that is fitted to the measured shifts of 11 sites. Four of those are complex ions, which we calculated in salts of our own choice. We haven't compared this nucleus's calculated couplings with measured ones.", "The gradients are those of the magnetic state, whose order, uneven filling of the orbitals or slight distortion can give a site a gradient or an asymmetry that the structure's symmetry forbids.", "The remaining notes are on the crystal's structure and ground state.", "r²SCAN puts the magnetic metals Cr, Fe and Co too low in energy beside many of their compounds, so one that has been made can seem unstable, most of all where that element is among its competing phases.", "r²SCAN can give a metal moments that are too large, or that the real one lacks, and can choose the wrong order."], "caution": "The crystal's structure or ground state is in some doubt; see the notes after the results.", "structure": {"cell": {"a": 9.698, "b": 2.697, "c": 6.307, "beta": 103.65}, "sites": [["Cr", "2a", 0, 0, 0], ["Cr", "2a", 0.3283, 0, 0.6585], ["Ru", "2a", 0.0549, 0, 0.6089], ["Ru", "2a", 0.3869, 0, 0.2748], ["Ru", "2a", 0.665, 0, 0.3313], ["Ru", "2a", 0.7204, 0, 0.9396]], "relaxed_in": "r²SCAN", "starting_structure": "a calculated one from the Alexandria database"}, "values": {"sites": {"Ru1": {"isomer_shift_mm_per_s": 0.08, "quadrupole_coupling_mm_per_s": 0.06, "Vzz_1e21_V_per_m2": 0.82, "asymmetry": 0.54, "Vzz_axis": "at 90° to its shortest bond (to Cr)", "contact_hyperfine_field_T": null}, "Ru2": {"isomer_shift_mm_per_s": 0.07, "quadrupole_coupling_mm_per_s": -0.08, "Vzz_1e21_V_per_m2": -1.0, "asymmetry": 0.8, "Vzz_axis": "at 43° to its shortest bond (to Cr)", "contact_hyperfine_field_T": null}, "Ru3": {"isomer_shift_mm_per_s": 0.08, "quadrupole_coupling_mm_per_s": -0.13, "Vzz_1e21_V_per_m2": -1.64, "asymmetry": 0.12, "Vzz_axis": "at 20° to its shortest bond (to Ru)", "contact_hyperfine_field_T": null}, "Ru4": {"isomer_shift_mm_per_s": 0.08, "quadrupole_coupling_mm_per_s": -0.11, "Vzz_1e21_V_per_m2": -1.45, "asymmetry": 0.53, "Vzz_axis": "at 41° to its shortest bond (to Cr)", "contact_hyperfine_field_T": null}}, "mean_isomer_shift_mm_per_s": 0.08}, "ground_state": {"method": "r²SCAN", "program": "dft", "energy_above_hull_meV_per_atom": 79, "magnetic_order": "antiferromagnetic"}, "notes_on_the_results": {"notes": ["At Ru1 the calculation gives a contact hyperfine field of size 0.9 T.", "At Ru2 the calculation gives a contact hyperfine field of size 1.6 T.", "At Ru3 the calculation gives a contact hyperfine field of size 0.4 T.", "At Ru4 the calculation gives a contact hyperfine field of size 4.1 T.", "By Löwdin's projections, Ru2's d orbitals hold 7.25 electrons, and dxy + dx²−y² − (dxz + dyz)/2 − dz² is −0.06, with z along the axis of Vzz; Ru3's d orbitals hold 7.26 electrons, and dxy + dx²−y² − (dxz + dyz)/2 − dz² is +0.07, with z along the axis of Vzz; Ru4's d orbitals hold 7.28 electrons, and dxy + dx²−y² − (dxz + dyz)/2 − dz² is +0.01, with z along the axis of Vzz. These counts move charge from anions to cations, so they compare only between sites with like neighbours, and to about 0.03 electron. A positive imbalance makes Vzz more positive, but uneven p orbitals, which aren't counted, often outweigh it.", "The remaining notes are on the crystal's structure and ground state.", "In its magnetic order, a distortion shifts atoms by up to 0.02 Å, which is averaged out in the structure that is given."]}, "run_times": {"this_property": ["r²SCAN single point with electric field gradients, 2 runs (24 atoms, spin-polarised): 3.0 min (288 k-points) and 9.9 min (616 k-points) on 16 vCPUs (Intel Xeon).", "r²SCAN single point (24 atoms, 288 k-points, spin-polarised): 4.8 min on 16 vCPUs (Intel Xeon).", "Together these used 4.7 vCPU-hours."]}}